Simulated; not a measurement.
{"formula": "Y8P3Te4Se", "space_group": "R-3m", "property": "plasma frequency and Fermi velocity", "method": {"name": "r²SCAN+rVV10", "program": "The DFT code and BoltzTraP2 26.3.1", "known_error": "In our tests on 28 metals, its plasma frequencies missed the measured ones by 13% in the median and were mostly too high, most of all in the magnets Fe and FeSn, at 1.7 and 2.6 times the measured."}, "notes": ["BoltzTraP2 interpolated the bands from 8672 irreducible k-points. The sums over the Fermi surface are at 300 K, without spin–orbit coupling. The plasma frequency is Drude's, unscreened. All electrons are taken to have one mean free path λ, which isn't calculated. Correlations that make electrons heavier are left out."], "values": {"plasma_frequency_eV": 3.13, "rms_fermi_velocity_1e5_m_per_s": 5.22, "resistivity_times_mean_free_path_1e-16_ohm_m2": 28.3, "lowest_plasma_frequency_eV": 2.11, "highest_plasma_frequency_eV": 3.53, "resistivity_times_mean_free_path_along_best_axis_1e-16_ohm_m2": 22.7, "resistivity_times_mean_free_path_along_worst_axis_1e-16_ohm_m2": 55.6}, "structure": {"cell": {"a": 8.249, "c": 21.057}, "sites": [["Y", "6c", 0, 0, 0.2364], ["Y", "18h", 0.1609, 0.8391, 0.096], ["P", "9d", 0.5, 0, 0.5], ["Te", "3a", 0, 0, 0], ["Te", "9e", 0.5, 0, 0], ["Se", "3b", 0, 0, 0.5]], "relaxed_in": "r²SCAN+rVV10", "starting_structure": "a calculated one from the Alexandria database"}, "ground_state": {"method": "r²SCAN+rVV10", "program": "dft", "energy_above_hull_meV_per_atom": 7, "magnetic_order": "none"}, "notes_on_the_results": {"notes": ["The plasma frequency is 3.53 eV in the ab plane and 2.11 along c, with a root mean square of 3.13. On their own k-mesh, these sums have 0.36 states per eV and atom at the Fermi level.", "The resistivity times λ is 22.7 × 10⁻¹⁶ Ω m² in the ab plane and 55.6 along c, with a harmonic mean of 28.3."]}, "run_times": {"this_property": ["r²SCAN+rVV10 single point with band energies, 21 runs (16 atoms, 5×5×5 k-mesh): from 9 s (bands at 65 k-points) to 3.8 min (bands at 1,239 k-points) on 16 vCPUs, summing to 22 min.", "BoltzTraP2, band interpolation and Boltzmann transport, 6 runs (16 atoms, 6 bands): from 2 s (32 irreducible k-points) to 52 s (3,009 irreducible k-points) on 4 vCPUs (Intel Xeon), summing to 69 s.", "BoltzTraP2, band interpolation and Boltzmann transport (16 atoms, 6 bands, 8,672 irreducible k-points): 4.4 min on 32 vCPUs (AMD EPYC).", "Together these used 8.4 vCPU-hours."]}}